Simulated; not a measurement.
{"material": "GdSi on CdZnTe₂(110)", "family": "semiconductors under one contact", "design": {"semiconductor": "CdZnTe2", "face": "(110)", "contact": "GdSi"}, "name": "GdSi on CdZnTe₂(110)", "semiconductor": "CdZnTe2", "semiconductor_face": "(110)", "contact": "GdSi", "contact_structure": "FeB type", "contact_space_group": "Pnma", "spin": "none, so any magnetic order is left out", "terminating_element": null, "segregated_element": null, "method": "Periodic cells of alternating semiconductor and contact, each with two interfaces and its own orientation of the contact, which takes the strain. The learned potential PET-MAD chose each cell's endings and arrangement. Our DFT code then relaxed all but the semiconductor's middle in r²SCAN (PAW, 480 eV). A barrier joins r²SCAN's Fermi level to the bulk's HSE06 band edges through the electrostatic potential in that middle, with spin–orbit coupling in the valence edge. It and the interface energy are means of the cell's two interfaces. The interface energy is against the bulk semiconductor and the strained contact, whose strain energy is the learned potential's, at the chemical potentials given, which are in the middle of any range that is left free, and against the pure element for any added atoms. That with no reservoir has each cell at the potentials that favour it least, of those that the two crystals allow with the difference between the two mixed elements held as given. A relaxation has settled once its forces are under 0.12 eV/Å and the next step promises under 0.03 eV, or once they are under 0.35 eV/Å and two steps have gained under 0.03 eV.", "check_against_measurements": {"summary": "The calculated electron barriers were compared with 84 published values, for cleanly laid metals and a few silicides on 16 semiconductors, and their difference between two semiconductors under one contact was 0.42 eV off (root mean square), or 0.38 eV without two partly finished cases. Diamond, SiC, GaN and ZnO were then set aside, as their barriers had been 0.6 to 1.2 eV off in separate checks of changing the contact, and on the other eleven it was 0.30 eV off, against 0.58 eV for predicting none, with barriers that were 0.16 eV too low on average, and nearly 0.4 eV on ZnS, ZnTe and CdTe. The difference between two contacts on one III–V crystal was worse than predicting none, and so was that between two nitrides or other such compounds on Si or Ge. On Ge, counting a later comparison, six of the seven contacts that were calculated under 0.35 eV measure 0.49 to 0.60. The ordered alloys, InAs, GaSb, AlSb, AlP, BP, BAs, BeTe, CdSe, the polar faces of CdS, compound contacts on any of these but Si and Ge, hole barriers, interface energies and the effect of changing the face are unchecked.", "properties": {"electron barrier": {"bar": "missed, with an error in a change of 0.42 eV, against a bar of 0.40 and 1.50 for predicting no change, once two partly finished cases are counted", "least_change_taken_as_resolved": "0.45 eV"}}, "failed": {"a barrier's change between two contacts on one III–V crystal": "an error in a change of 0.22 eV, against a bar of 0.40 and 0.17 for predicting no change", "a barrier's change between two nitrides or other such compounds on Si or Ge": "an error in a change of 0.36 eV, against a bar of 0.40 and 0.26 for predicting no change"}}, "known_limit": "Where our DFT code holds a lanthanide's 4f shell in the core, it uses pslibrary's PAW files with an added f projector. That projector was set by agreement with VASP, so a repeat in VASP isn't wholly independent.", "notes": ["the 4f electrons of Gd are held in the core, as for a trivalent atom", "every interface is clean and at 0 K; the search lets the outer 3 to 4 Å of each crystal mix, which for a reactive metal can take up most or all of the contact, as that may be only 11 Å thick", "the search is short and can miss the lowest arrangement, and the barriers have no image lowering or band bending", "the k-mesh is shifted to leave out the zone's centre, so states at a band's very edge aren't sampled; a negative barrier means that the Fermi level lies in the band, and its size is rough", "VASP supplied the band edges' small steps from the k-mesh to the true extrema, and the spin–orbit shift", "the learned potential was given Y in place of Gd", "the two mixed elements' chemical potentials differ as the energies of formation of CdTe and ZnTe do, or as nearly as the contact allows", "CdZnTe₂ is an ordered crystal, which stands for the alloy with equal parts", "a parent compound's calculated gap is 0.2 to 0.4 eV too narrow, so this crystal's is probably narrower than the real alloy's"], "caution": "Some of these results are doubtful; see the notes after them.", "electron_barrier_eV": 0.19, "hole_barrier_eV": 1.29, "hse06_band_gap_eV": 1.48, "interface_energy_J_per_m2": 0.08, "interface_energy_with_no_reservoir_J_per_m2": 0.89, "values_are": "means over the cells", "cells_without_a_result": 0, "barrier_standard_error_eV": 0.09, "barrier_standard_error_is": "from these cells' scatter", "chemical_potentials_against_the_elements_eV": {"Cd": -0.56, "Zn": -0.56, "Te": -0.56, "Gd": -0.91, "Si": -0.91}, "cells": [{"contact_face": "(010)", "contact_strains_percent": [-2.6, -4.7], "area_angstrom2": 85.5, "formula": "Cd15Gd29Si24Te37Zn16", "electron_barrier_eV": 0.36, "hole_barrier_eV": 1.11, "interface_energy_J_per_m2": -0.04, "k_mesh": [4, 2, 1], "largest_force_eV_per_angstrom": 0.164, "relaxation_settled": true, "thickest_mixed_layer_angstrom": 1.7, "contact_atoms": 53, "contact_atoms_over_3.6_angstrom_from_the_semiconductors": 36, "structure_from_the_learned_potential": {"lattice_angstrom": [[4.468, 6.376, 0.0], [-8.936, 6.376, 0.0], [-1.712, 3.897, 39.325]], "species": ["Gd", "Si", "Gd", "Gd", "Gd", "Si", "Si", "Si", "Si", "Si", "Si", "Gd", "Gd", "Gd", "Gd", "Te", "Te", "Zn", "Te", "Te", "Gd", "Te", "Te", "Cd", "Cd", "Cd", "Te", "Zn", "Te", "Zn", "Te", "Zn", "Te", "Te", "Cd", "Te", "Cd", "Te", "Cd", "Zn", "Te", "Zn", "Te", "Zn", "Te", "Te", "Cd", "Te", "Cd", "Te", "Cd", "Zn", "Te", "Zn", "Te", "Zn", "Te", "Te", "Cd", "Te", "Cd", "Te", "Cd", "Zn", "Te", "Zn", "Te", "Zn", "Te", "Te", "Cd", "Te", "Cd", "Te", "Cd", "Zn", "Zn", "Te", "Zn", "Te", "Te", "Te", "Te", "Te", "Gd", "Gd", "Gd", "Gd", "Si", "Gd", "Si", "Si", "Gd", "Si", "Si", "Gd", "Gd", "Gd", "Gd", "Si", "Si", "Si", "Si", "Gd", "Gd", "Gd", "Gd", "Si", "Si", "Si", "Si", "Gd", "Gd", "Gd", "Gd", "Si", "Si", "Si", "Si", "Gd", "Gd"], "cartesian_positions_angstrom": [[-2.702, 4.744, -16.651], [0.13, 4.139, -16.615], [2.806, 5.564, -16.603], [-7.176, 7.98, -16.587], [-1.6, 8.754, -16.556], [-4.391, 7.244, -16.525], [1.256, 8.06, -16.527], [-3.188, 11.183, -16.487], [-2.91, 7.02, -14.707], [-8.478, 6.153, -14.72], [1.474, 3.817, -14.68], [-1.024, 2.298, -14.608], [-4.487, 9.449, -14.415], [-5.631, 5.641, -14.33], [0.02, 6.307, -14.366], [-2.657, 4.63, -13.5], [-1.615, 9.361, -12.866], [4.181, 5.994, -12.459], [2.032, 7.516, -12.206], [-5.848, 7.852, -12.134], [-3.051, 6.994, -11.656], [-0.107, 4.932, -10.24], [-4.451, 11.386, -10.048], [-2.075, 2.965, -9.955], [2.18, 3.296, -10.052], [-2.079, 9.951, -10.015], [-4.172, 4.902, -9.744], [-4.429, 6.484, -7.675], [-2.176, 7.912, -7.998], [-8.913, 6.425, -7.754], [-6.693, 7.894, -7.852], [-0.029, 6.213, -7.91], [2.196, 7.716, -7.731], [-4.468, 4.912, -5.585], [-2.234, 9.564, -5.585], [-4.468, 11.288, -5.585], [2.234, 3.188, -5.585], [0.0, 4.912, -5.585], [-2.234, 3.188, -5.585], [-4.468, 6.376, -3.351], [-2.234, 7.841, -3.351], [-8.936, 6.376, -3.351], [-6.702, 7.841, -3.351], [0.0, 6.376, -3.351], [2.234, 7.841, -3.351], [-4.468, 4.912, -1.117], [-2.234, 9.564, -1.117], [-4.468, 11.288, -1.117], [2.234, 3.188, -1.117], [0.0, 4.912, -1.117], [-2.234, 3.188, -1.117], [-4.468, 6.376, 1.117], [-2.234, 7.841, 1.117], [-8.936, 6.376, 1.117], [-6.702, 7.841, 1.117], [0.0, 6.376, 1.117], [2.234, 7.841, 1.117], [-4.468, 4.912, 3.351], [-2.234, 9.564, 3.351], [-4.468, 11.288, 3.351], [2.234, 3.188, 3.351], [0.0, 4.912, 3.351], [-2.234, 3.188, 3.351], [-4.468, 6.376, 5.585], [-2.234, 7.841, 5.585], [-8.936, 6.376, 5.585], [-6.702, 7.841, 5.585], [0.0, 6.376, 5.585], [2.234, 7.841, 5.585], [-4.474, 5.073, 8.052], [-2.053, 9.536, 7.805], [-4.384, 11.077, 7.622], [2.177, 3.217, 7.763], [-0.068, 4.908, 7.74], [-2.331, 3.244, 7.804], [-4.698, 6.607, 10.459], [0.025, 6.611, 9.715], [2.494, 7.574, 9.766], [-8.71, 6.12, 9.754], [-6.914, 8.034, 10.1], [-2.212, 8.036, 10.334], [0.163, 5.267, 12.026], [-3.261, 3.416, 12.062], [-4.46, 11.05, 12.065], [-1.607, 10.138, 12.791], [-2.684, 6.24, 12.867], [2.598, 7.044, 12.848], [1.805, 2.965, 12.917], [-5.558, 6.77, 12.953], [-7.834, 6.213, 14.793], [-0.404, 2.332, 14.859], [-1.541, 8.005, 14.892], [-4.386, 8.68, 14.928], [-4.856, 5.584, 14.925], [2.84, 4.776, 15.056], [0.061, 5.439, 15.048], [-3.32, 3.114, 15.049], [-2.776, 6.155, 16.871], [1.656, 2.906, 16.898], [-1.208, 3.647, 16.899], [-5.71, 6.858, 16.824], [-0.112, 7.652, 16.9], [-4.574, 10.852, 16.881], [-1.754, 10.175, 16.843], [2.743, 6.99, 16.886], [0.06, 5.442, 18.851], [-4.42, 8.63, 18.834], [-1.59, 7.984, 18.839], [2.887, 4.78, 18.869], [-4.911, 5.571, 18.799], [-0.446, 2.374, 18.884], [-3.342, 3.11, 18.822], [-7.816, 6.29, 18.848], [-2.815, 6.132, 20.783], [1.656, 2.938, 20.83], [-1.236, 3.671, 20.815], [-5.707, 6.841, 20.802], [-0.114, 7.666, 20.751], [-4.571, 10.841, 20.79], [-1.736, 10.196, 20.757], [2.729, 6.981, 20.82]]}, "structure_relaxed_in_r2scan": {"lattice_angstrom": [[4.468, 6.376, 0.0], [-8.936, 6.376, 0.0], [-1.67, 3.839, 39.528]], "species": ["Gd", "Si", "Gd", "Gd", "Gd", "Si", "Si", "Si", "Si", "Si", "Si", "Gd", "Gd", "Gd", "Gd", "Te", "Te", "Zn", "Te", "Te", "Gd", "Te", "Te", "Cd", "Cd", "Cd", "Te", "Zn", "Te", "Zn", "Te", "Zn", "Te", "Te", "Cd", "Te", "Cd", "Te", "Cd", "Zn", "Te", "Zn", "Te", "Zn", "Te", "Te", "Cd", "Te", "Cd", "Te", "Cd", "Zn", "Te", "Zn", "Te", "Zn", "Te", "Te", "Cd", "Te", "Cd", "Te", "Cd", "Zn", "Te", "Zn", "Te", "Zn", "Te", "Te", "Cd", "Te", "Cd", "Te", "Cd", "Zn", "Zn", "Te", "Zn", "Te", "Te", "Te", "Te", "Te", "Gd", "Gd", "Gd", "Gd", "Si", "Gd", "Si", "Si", "Gd", "Si", "Si", "Gd", "Gd", "Gd", "Gd", "Si", "Si", "Si", "Si", "Gd", "Gd", "Gd", "Gd", "Si", "Si", "Si", "Si", "Gd", "Gd", "Gd", "Gd", "Si", "Si", "Si", "Si", "Gd", "Gd"], "cartesian_positions_angstrom": [[-2.755, 4.773, -16.684], [0.093, 4.2, -16.662], [2.769, 5.618, -16.687], [-7.236, 7.995, -16.658], [-1.647, 8.767, -16.629], [-4.451, 7.352, -16.607], [1.232, 8.135, -16.596], [-3.19, 11.232, -16.534], [-3.003, 7.055, -14.814], [-8.492, 6.164, -14.758], [1.45, 3.868, -14.753], [-1.032, 2.343, -14.625], [-4.54, 9.509, -14.456], [-5.617, 5.644, -14.377], [-0.03, 6.357, -14.4], [-2.587, 4.631, -13.468], [-1.616, 9.319, -12.888], [4.203, 6.02, -12.484], [2.034, 7.458, -12.18], [-5.972, 7.852, -12.173], [-3.15, 7.001, -11.757], [-0.07, 4.887, -10.193], [-4.418, 11.35, -10.067], [-2.078, 2.95, -10.009], [2.212, 3.28, -10.044], [-2.04, 9.902, -10.046], [-4.161, 4.902, -9.733], [-4.399, 6.489, -7.692], [-2.15, 7.92, -7.956], [-8.906, 6.417, -7.79], [-6.674, 7.878, -7.834], [-0.014, 6.21, -7.917], [2.212, 7.724, -7.738], [-4.468, 4.912, -5.585], [-2.234, 9.564, -5.585], [-4.468, 11.288, -5.585], [2.234, 3.188, -5.585], [0.0, 4.912, -5.585], [-2.234, 3.188, -5.585], [-4.468, 6.376, -3.351], [-2.234, 7.841, -3.351], [-8.936, 6.376, -3.351], [-6.702, 7.841, -3.351], [0.0, 6.376, -3.351], [2.234, 7.841, -3.351], [-4.468, 4.912, -1.117], [-2.234, 9.564, -1.117], [-4.468, 11.288, -1.117], [2.234, 3.188, -1.117], [0.0, 4.912, -1.117], [-2.234, 3.188, -1.117], [-4.468, 6.376, 1.117], [-2.234, 7.841, 1.117], [-8.936, 6.376, 1.117], [-6.702, 7.841, 1.117], [0.0, 6.376, 1.117], [2.234, 7.841, 1.117], [-4.468, 4.912, 3.351], [-2.234, 9.564, 3.351], [-4.468, 11.288, 3.351], [2.234, 3.188, 3.351], [0.0, 4.912, 3.351], [-2.234, 3.188, 3.351], [-4.468, 6.376, 5.585], [-2.234, 7.841, 5.585], [-8.936, 6.376, 5.585], [-6.702, 7.841, 5.585], [0.0, 6.376, 5.585], [2.234, 7.841, 5.585], [-4.464, 5.085, 8.033], [-2.037, 9.554, 7.804], [-4.379, 11.08, 7.596], [2.174, 3.238, 7.762], [-0.072, 4.918, 7.734], [-2.339, 3.255, 7.807], [-4.728, 6.631, 10.54], [0.021, 6.604, 9.747], [2.474, 7.582, 9.732], [-8.714, 6.138, 9.74], [-6.904, 8.034, 10.059], [-2.204, 8.041, 10.309], [0.171, 5.208, 11.994], [-3.246, 3.442, 12.039], [-4.434, 11.119, 12.044], [-1.607, 10.116, 12.833], [-2.67, 6.251, 12.858], [2.565, 7.059, 12.856], [1.864, 2.943, 12.941], [-5.555, 6.774, 12.978], [-7.846, 6.201, 14.786], [-0.382, 2.348, 14.904], [-1.495, 7.993, 14.91], [-4.385, 8.648, 15.008], [-4.847, 5.576, 14.939], [2.869, 4.784, 15.071], [0.043, 5.391, 15.053], [-3.311, 3.07, 15.057], [-2.769, 6.146, 16.93], [1.672, 2.92, 16.964], [-1.221, 3.615, 16.946], [-5.719, 6.82, 16.874], [-0.114, 7.612, 16.943], [-4.586, 10.824, 16.933], [-1.731, 10.177, 16.874], [2.75, 6.984, 16.946], [0.039, 5.417, 18.92], [-4.439, 8.607, 18.9], [-1.601, 8.008, 18.918], [2.881, 4.797, 18.96], [-4.881, 5.552, 18.867], [-0.407, 2.366, 18.988], [-3.362, 3.073, 18.884], [-7.825, 6.255, 18.943], [-2.815, 6.145, 20.879], [1.666, 2.939, 20.934], [-1.262, 3.642, 20.889], [-5.722, 6.816, 20.903], [-0.159, 7.639, 20.854], [-4.61, 10.813, 20.9], [-1.755, 10.2, 20.87], [2.707, 6.995, 20.91]]}}, {"contact_face": "(100)", "contact_strains_percent": [0.9, -4.7], "area_angstrom2": 85.5, "formula": "Cd18Gd42Si32Te41Zn18", "electron_barrier_eV": 0.13, "hole_barrier_eV": 1.34, "interface_energy_J_per_m2": 0.02, "rough_electron_barriers_at_the_semiconductors_upper_and_lower_faces_from_the_field_in_its_middle_eV": [0.27, -0.01], "k_mesh": [4, 2, 1], "largest_force_eV_per_angstrom": 0.083, "relaxation_settled": true, "thickest_mixed_layer_angstrom": 1.0, "contact_atoms": 74, "contact_atoms_over_3.6_angstrom_from_the_semiconductors": 56, "structure_from_the_learned_potential": {"lattice_angstrom": [[4.468, 6.376, 0.0], [-8.936, 6.376, 0.0], [-1.189, -0.207, 48.647]], "species": ["Si", "Si", "Si", "Si", "Si", "Si", "Si", "Si", "Gd", "Gd", "Gd", "Gd", "Gd", "Gd", "Gd", "Gd", "Te", "Te", "Cd", "Gd", "Cd", "Te", "Te", "Te", "Te", "Te", "Zn", "Zn", "Zn", "Cd", "Te", "Cd", "Te", "Te", "Cd", "Zn", "Te", "Zn", "Te", "Zn", "Te", "Te", "Cd", "Te", "Cd", "Te", "Cd", "Zn", "Te", "Zn", "Te", "Zn", "Te", "Te", "Cd", "Te", "Cd", "Te", "Cd", "Zn", "Te", "Zn", "Te", "Zn", "Te", "Te", "Cd", "Te", "Cd", "Te", "Cd", "Zn", "Te", "Zn", "Te", "Zn", "Te", "Te", "Cd", "Te", "Cd", "Te", "Cd", "Zn", "Zn", "Zn", "Te", "Te", "Te", "Te", "Te", "Gd", "Cd", "Te", "Te", "Gd", "Gd", "Gd", "Gd", "Gd", "Gd", "Gd", "Gd", "Si", "Si", "Si", "Si", "Si", "Si", "Si", "Si", "Gd", "Gd", "Gd", "Gd", "Gd", "Gd", "Gd", "Gd", "Si", "Si", "Si", "Si", "Si", "Si", "Si", "Si", "Gd", "Gd", "Gd", "Gd", "Gd", "Gd", "Gd", "Gd", "Si", "Si", "Si", "Si", "Si", "Si", "Si", "Si", "Gd", "Gd", "Gd", "Gd", "Gd", "Gd", "Gd", "Gd"], "cartesian_positions_angstrom": [[-3.647, 6.206, -19.872], [0.858, 3.043, -19.86], [3.121, 6.224, -19.829], [-1.302, 9.473, -19.818], [0.875, 5.449, -19.249], [-3.597, 8.708, -19.238], [-5.89, 5.473, -19.21], [-1.457, 2.239, -19.187], [-1.383, 6.958, -18.34], [-5.802, 10.179, -18.171], [-8.04, 7.06, -18.146], [-3.506, 3.909, -17.969], [-4.668, 7.062, -17.124], [-0.189, 3.838, -17.103], [-2.391, 10.225, -16.995], [1.982, 6.831, -16.937], [-0.371, 8.359, -15.897], [-4.583, 11.772, -15.745], [-6.922, 8.604, -15.334], [-1.95, 6.091, -14.846], [-1.867, 2.788, -14.809], [-4.85, 5.313, -14.715], [0.785, 4.94, -14.364], [-6.714, 7.923, -12.465], [-2.25, 7.85, -12.397], [-2.212, 1.591, -12.25], [-4.526, 6.432, -12.194], [0.054, 6.419, -12.16], [0.025, 0.341, -11.804], [-6.731, 9.563, -10.129], [-4.502, 4.903, -10.051], [-2.203, 9.514, -10.038], [0.029, 4.949, -9.988], [-4.453, 11.237, -10.008], [-2.216, 3.281, -9.974], [-4.499, 6.371, -7.796], [-2.25, 7.82, -7.826], [-8.924, 6.384, -7.768], [-6.71, 7.865, -7.873], [0.014, 6.406, -7.757], [2.249, 7.851, -7.83], [-4.468, 4.912, -5.585], [-2.234, 9.564, -5.585], [-4.468, 11.288, -5.585], [2.234, 3.188, -5.585], [0.0, 4.912, -5.585], [-2.234, 3.188, -5.585], [-4.468, 6.376, -3.351], [-2.234, 7.841, -3.351], [-8.936, 6.376, -3.351], [-6.702, 7.841, -3.351], [0.0, 6.376, -3.351], [2.234, 7.841, -3.351], [-4.468, 4.912, -1.117], [-2.234, 9.564, -1.117], [-4.468, 11.288, -1.117], [2.234, 3.188, -1.117], [0.0, 4.912, -1.117], [-2.234, 3.188, -1.117], [-4.468, 6.376, 1.117], [-2.234, 7.841, 1.117], [-8.936, 6.376, 1.117], [-6.702, 7.841, 1.117], [0.0, 6.376, 1.117], [2.234, 7.841, 1.117], [-4.468, 4.912, 3.351], [-2.234, 9.564, 3.351], [-4.468, 11.288, 3.351], [2.234, 3.188, 3.351], [0.0, 4.912, 3.351], [-2.234, 3.188, 3.351], [-4.468, 6.376, 5.585], [-2.234, 7.841, 5.585], [-8.936, 6.376, 5.585], [-6.702, 7.841, 5.585], [0.0, 6.376, 5.585], [2.234, 7.841, 5.585], [-4.479, 4.901, 7.767], [-2.211, 9.478, 7.896], [-4.448, 11.218, 7.771], [2.25, 3.175, 7.789], [-0.001, 4.881, 7.804], [-2.262, 3.193, 7.815], [-0.069, 6.768, 9.599], [-4.273, 6.47, 9.866], [-0.049, 0.018, 9.875], [2.244, 7.886, 10.115], [-6.7, 7.818, 10.095], [-2.191, 8.035, 10.334], [-3.861, 4.708, 12.013], [-4.923, 11.543, 12.306], [-6.511, 5.986, 12.446], [-2.387, 2.118, 12.949], [-0.152, 5.198, 13.329], [-4.751, 8.239, 13.509], [-2.534, 6.604, 14.499], [2.015, 3.599, 14.58], [-4.744, 3.594, 14.668], [-0.256, 0.467, 14.746], [-3.597, 10.074, 15.687], [0.836, 6.837, 15.75], [-1.396, 3.594, 15.773], [-5.913, 6.766, 15.913], [-1.529, 8.387, 16.753], [2.969, 5.251, 16.817], [-3.68, 5.23, 16.818], [0.798, 2.126, 16.848], [-1.421, 6.006, 17.416], [-5.851, 9.251, 17.44], [-3.683, 2.828, 17.442], [-8.179, 6.02, 17.492], [-5.959, 4.436, 18.582], [-1.484, 1.279, 18.584], [-3.712, 7.644, 18.587], [0.756, 4.475, 18.594], [-7.055, 7.655, 19.682], [-2.598, 4.456, 19.683], [-4.836, 10.839, 19.711], [-0.372, 7.643, 19.676], [-4.778, 6.018, 20.826], [-0.308, 2.836, 20.827], [-2.544, 9.208, 20.827], [1.919, 6.031, 20.831], [-7.04, 5.247, 21.432], [-2.578, 2.059, 21.428], [-4.809, 8.43, 21.433], [-0.344, 5.247, 21.43], [-4.76, 3.619, 22.57], [-0.289, 0.436, 22.57], [-2.525, 6.806, 22.568], [1.942, 3.621, 22.572], [-5.873, 6.814, 23.682], [-1.408, 3.622, 23.68], [-3.644, 9.999, 23.68], [0.824, 6.811, 23.68], [-3.694, 5.25, 24.818], [0.772, 2.062, 24.82], [-1.467, 8.432, 24.816], [3.005, 5.251, 24.818], [-8.134, 6.034, 25.417], [-3.664, 2.836, 25.416], [-5.889, 9.216, 25.423], [-1.428, 6.022, 25.418], [-5.958, 4.464, 26.54], [-1.49, 1.272, 26.569], [-3.704, 7.652, 26.583], [0.754, 4.462, 26.559], [-7.066, 7.659, 27.669], [-2.614, 4.438, 27.667], [-4.825, 10.855, 27.664], [-0.362, 7.657, 27.661]]}, "structure_relaxed_in_r2scan": {"lattice_angstrom": [[4.468, 6.376, 0.0], [-8.936, 6.376, 0.0], [-1.196, -0.197, 48.863]], "species": ["Si", "Si", "Si", "Si", "Si", "Si", "Si", "Si", "Gd", "Gd", "Gd", "Gd", "Gd", "Gd", "Gd", "Gd", "Te", "Te", "Cd", "Gd", "Cd", "Te", "Te", "Te", "Te", "Te", "Zn", "Zn", "Zn", "Cd", "Te", "Cd", "Te", "Te", "Cd", "Zn", "Te", "Zn", "Te", "Zn", "Te", "Te", "Cd", "Te", "Cd", "Te", "Cd", "Zn", "Te", "Zn", "Te", "Zn", "Te", "Te", "Cd", "Te", "Cd", "Te", "Cd", "Zn", "Te", "Zn", "Te", "Zn", "Te", "Te", "Cd", "Te", "Cd", "Te", "Cd", "Zn", "Te", "Zn", "Te", "Zn", "Te", "Te", "Cd", "Te", "Cd", "Te", "Cd", "Zn", "Zn", "Zn", "Te", "Te", "Te", "Te", "Te", "Gd", "Cd", "Te", "Te", "Gd", "Gd", "Gd", "Gd", "Gd", "Gd", "Gd", "Gd", "Si", "Si", "Si", "Si", "Si", "Si", "Si", "Si", "Gd", "Gd", "Gd", "Gd", "Gd", "Gd", "Gd", "Gd", "Si", "Si", "Si", "Si", "Si", "Si", "Si", "Si", "Gd", "Gd", "Gd", "Gd", "Gd", "Gd", "Gd", "Gd", "Si", "Si", "Si", "Si", "Si", "Si", "Si", "Si", "Gd", "Gd", "Gd", "Gd", "Gd", "Gd", "Gd", "Gd"], "cartesian_positions_angstrom": [[-3.622, 6.186, -19.913], [0.877, 3.01, -19.889], [3.138, 6.209, -19.855], [-1.307, 9.444, -19.851], [0.875, 5.435, -19.318], [-3.614, 8.681, -19.326], [-5.907, 5.478, -19.255], [-1.461, 2.252, -19.242], [-1.37, 6.948, -18.334], [-5.806, 10.146, -18.148], [-8.036, 7.066, -18.097], [-3.513, 3.889, -17.99], [-4.629, 7.026, -17.13], [-0.193, 3.864, -17.142], [-2.403, 10.176, -17.033], [1.979, 6.831, -16.979], [-0.341, 8.366, -15.868], [-4.577, 11.714, -15.673], [-7.035, 8.56, -15.341], [-1.965, 6.076, -14.859], [-1.853, 2.799, -14.819], [-4.859, 5.29, -14.62], [0.786, 4.919, -14.295], [-6.704, 7.924, -12.427], [-2.248, 7.882, -12.382], [-2.223, 1.59, -12.236], [-4.5, 6.443, -12.22], [0.038, 6.414, -12.18], [0.022, 0.363, -11.79], [-6.75, 9.579, -10.15], [-4.491, 4.93, -10.033], [-2.186, 9.524, -10.072], [0.017, 4.966, -9.97], [-4.454, 11.238, -9.996], [-2.225, 3.283, -9.995], [-4.494, 6.384, -7.807], [-2.245, 7.84, -7.816], [-8.92, 6.385, -7.791], [-6.706, 7.875, -7.858], [0.013, 6.417, -7.766], [2.252, 7.86, -7.814], [-4.468, 4.912, -5.585], [-2.234, 9.564, -5.585], [-4.468, 11.288, -5.585], [2.234, 3.188, -5.585], [0.0, 4.912, -5.585], [-2.234, 3.188, -5.585], [-4.468, 6.376, -3.351], [-2.234, 7.841, -3.351], [-8.936, 6.376, -3.351], [-6.702, 7.841, -3.351], [0.0, 6.376, -3.351], [2.234, 7.841, -3.351], [-4.468, 4.912, -1.117], [-2.234, 9.564, -1.117], [-4.468, 11.288, -1.117], [2.234, 3.188, -1.117], [0.0, 4.912, -1.117], [-2.234, 3.188, -1.117], [-4.468, 6.376, 1.117], [-2.234, 7.841, 1.117], [-8.936, 6.376, 1.117], [-6.702, 7.841, 1.117], [0.0, 6.376, 1.117], [2.234, 7.841, 1.117], [-4.468, 4.912, 3.351], [-2.234, 9.564, 3.351], [-4.468, 11.288, 3.351], [2.234, 3.188, 3.351], [0.0, 4.912, 3.351], [-2.234, 3.188, 3.351], [-4.468, 6.376, 5.585], [-2.234, 7.841, 5.585], [-8.936, 6.376, 5.585], [-6.702, 7.841, 5.585], [0.0, 6.376, 5.585], [2.234, 7.841, 5.585], [-4.492, 4.917, 7.739], [-2.211, 9.487, 7.905], [-4.432, 11.24, 7.744], [2.264, 3.206, 7.796], [-0.008, 4.884, 7.78], [-2.285, 3.217, 7.825], [-0.07, 6.763, 9.592], [-4.297, 6.462, 9.872], [-0.018, 0.045, 9.866], [2.247, 7.881, 10.048], [-6.702, 7.874, 10.048], [-2.204, 8.018, 10.278], [-3.911, 4.655, 11.888], [-4.894, 11.544, 12.183], [-6.496, 6.089, 12.444], [-2.392, 2.108, 12.902], [-0.128, 5.206, 13.185], [-4.665, 8.287, 13.447], [-2.553, 6.555, 14.488], [1.983, 3.513, 14.525], [-4.771, 3.633, 14.626], [-0.213, 0.456, 14.687], [-3.6, 10.078, 15.664], [0.849, 6.852, 15.636], [-1.419, 3.564, 15.671], [-5.912, 6.753, 15.845], [-1.524, 8.397, 16.751], [2.954, 5.248, 16.783], [-3.689, 5.216, 16.825], [0.771, 2.116, 16.857], [-1.412, 5.992, 17.357], [-5.87, 9.224, 17.402], [-3.677, 2.796, 17.39], [-8.166, 6.01, 17.46], [-5.965, 4.434, 18.596], [-1.498, 1.269, 18.595], [-3.718, 7.629, 18.582], [0.754, 4.475, 18.593], [-7.065, 7.649, 19.682], [-2.596, 4.443, 19.663], [-4.839, 10.827, 19.69], [-0.374, 7.632, 19.665], [-4.766, 5.999, 20.864], [-0.302, 2.825, 20.869], [-2.537, 9.192, 20.867], [1.93, 6.014, 20.873], [-7.051, 5.244, 21.434], [-2.593, 2.056, 21.432], [-4.818, 8.428, 21.438], [-0.356, 5.245, 21.437], [-4.754, 3.616, 22.633], [-0.287, 0.43, 22.632], [-2.528, 6.796, 22.625], [1.943, 3.612, 22.631], [-5.873, 6.801, 23.719], [-1.405, 3.616, 23.718], [-3.642, 9.991, 23.72], [0.822, 6.801, 23.725], [-3.704, 5.249, 24.921], [0.76, 2.062, 24.92], [-1.471, 8.429, 24.916], [2.997, 5.25, 24.918], [-8.122, 6.016, 25.484], [-3.655, 2.82, 25.489], [-5.884, 9.2, 25.488], [-1.417, 6.01, 25.491], [-5.96, 4.459, 26.67], [-1.492, 1.266, 26.697], [-3.713, 7.648, 26.694], [0.759, 4.458, 26.692], [-7.077, 7.65, 27.772], [-2.618, 4.439, 27.77], [-4.825, 10.851, 27.785], [-0.369, 7.652, 27.782]]}}, {"contact_face": "(001)", "contact_strains_percent": [-2.7, -5.3], "area_angstrom2": 85.5, "formula": "Cd18Gd38Si34Te41Zn18", "electron_barrier_eV": 0.07, "hole_barrier_eV": 1.41, "interface_energy_J_per_m2": 0.26, "rough_electron_barriers_at_the_semiconductors_upper_and_lower_faces_from_the_field_in_its_middle_eV": [-0.01, 0.15], "k_mesh": [4, 2, 1], "largest_force_eV_per_angstrom": 0.038, "relaxation_settled": true, "thickest_mixed_layer_angstrom": 0.3, "contact_atoms": 72, "contact_atoms_over_3.6_angstrom_from_the_semiconductors": 56, "structure_from_the_learned_potential": {"lattice_angstrom": [[4.468, 6.376, 0.0], [-8.936, 6.376, 0.0], [-3.14, -0.806, 47.769]], "species": ["Si", "Si", "Si", "Gd", "Gd", "Gd", "Si", "Si", "Si", "Gd", "Gd", "Gd", "Si", "Gd", "Gd", "Gd", "Te", "Te", "Zn", "Te", "Te", "Te", "Zn", "Zn", "Te", "Cd", "Te", "Cd", "Cd", "Te", "Zn", "Te", "Zn", "Te", "Zn", "Te", "Te", "Cd", "Te", "Cd", "Te", "Cd", "Zn", "Te", "Zn", "Te", "Zn", "Te", "Te", "Cd", "Te", "Cd", "Te", "Cd", "Zn", "Te", "Zn", "Te", "Zn", "Te", "Te", "Cd", "Te", "Cd", "Te", "Cd", "Zn", "Te", "Zn", "Te", "Zn", "Te", "Te", "Cd", "Te", "Cd", "Te", "Cd", "Te", "Zn", "Zn", "Zn", "Te", "Te", "Cd", "Cd", "Cd", "Te", "Te", "Te", "Te", "Gd", "Te", "Gd", "Te", "Gd", "Gd", "Gd", "Si", "Si", "Si", "Gd", "Gd", "Si", "Si", "Si", "Gd", "Gd", "Gd", "Gd", "Si", "Si", "Si", "Si", "Si", "Si", "Gd", "Gd", "Gd", "Gd", "Gd", "Gd", "Si", "Si", "Si", "Si", "Si", "Si", "Gd", "Gd", "Gd", "Gd", "Gd", "Gd", "Si", "Si", "Si", "Si", "Si", "Si", "Gd", "Gd", "Gd", "Gd", "Gd", "Gd", "Si", "Si", "Si"], "cartesian_positions_angstrom": [[-2.464, 4.709, -17.785], [-5.475, 6.899, -17.708], [0.506, 2.593, -17.651], [0.245, 5.448, -17.597], [-2.687, 7.588, -17.58], [-5.661, 9.741, -17.497], [-4.242, 5.364, -16.4], [-1.392, 3.159, -16.329], [-7.304, 7.424, -16.23], [-2.555, 10.945, -16.194], [3.256, 6.693, -16.135], [0.327, 8.854, -16.122], [0.477, 6.178, -14.95], [-4.894, 7.573, -14.621], [0.963, 3.324, -14.568], [-2.143, 5.208, -14.455], [-5.01, 10.685, -14.35], [-5.219, 4.308, -13.639], [0.345, 6.445, -12.582], [-2.007, 1.905, -12.576], [-2.579, 7.601, -12.463], [-6.879, 7.787, -12.224], [4.27, 6.369, -12.193], [-4.684, 6.193, -11.773], [0.07, 5.154, -10.205], [-2.326, 9.404, -10.177], [-4.501, 11.233, -10.062], [-2.064, 3.263, -10.071], [2.14, 3.235, -10.009], [-4.519, 4.682, -9.738], [-4.492, 6.4, -7.718], [-2.264, 7.821, -7.853], [-8.933, 6.355, -7.794], [-6.727, 7.846, -7.837], [0.024, 6.423, -7.799], [2.285, 7.873, -7.873], [-4.468, 4.912, -5.585], [-2.234, 9.564, -5.585], [-4.468, 11.288, -5.585], [2.234, 3.188, -5.585], [0.0, 4.912, -5.585], [-2.234, 3.188, -5.585], [-4.468, 6.376, -3.351], [-2.234, 7.841, -3.351], [-8.936, 6.376, -3.351], [-6.702, 7.841, -3.351], [0.0, 6.376, -3.351], [2.234, 7.841, -3.351], [-4.468, 4.912, -1.117], [-2.234, 9.564, -1.117], [-4.468, 11.288, -1.117], [2.234, 3.188, -1.117], [0.0, 4.912, -1.117], [-2.234, 3.188, -1.117], [-4.468, 6.376, 1.117], [-2.234, 7.841, 1.117], [-8.936, 6.376, 1.117], [-6.702, 7.841, 1.117], [0.0, 6.376, 1.117], [2.234, 7.841, 1.117], [-4.468, 4.912, 3.351], [-2.234, 9.564, 3.351], [-4.468, 11.288, 3.351], [2.234, 3.188, 3.351], [0.0, 4.912, 3.351], [-2.234, 3.188, 3.351], [-4.468, 6.376, 5.585], [-2.234, 7.841, 5.585], [-8.936, 6.376, 5.585], [-6.702, 7.841, 5.585], [0.0, 6.376, 5.585], [2.234, 7.841, 5.585], [-4.439, 4.931, 7.832], [-2.188, 9.568, 7.788], [-4.457, 11.269, 7.787], [2.234, 3.21, 7.749], [-0.016, 4.904, 7.878], [-2.25, 3.16, 7.824], [-6.717, 7.757, 9.924], [-4.396, 6.459, 10.0], [4.406, 6.334, 9.995], [0.004, 6.376, 10.091], [-2.171, 7.893, 10.083], [2.198, 7.856, 10.126], [2.32, 3.534, 11.567], [-2.233, 9.909, 12.023], [-2.328, 3.276, 12.272], [-4.524, 11.48, 12.274], [-4.406, 5.179, 12.33], [0.051, 4.867, 12.544], [-2.189, 8.832, 14.664], [0.349, 3.083, 15.041], [-2.638, 2.508, 15.124], [-4.945, 4.951, 15.387], [-7.617, 6.481, 15.416], [2.786, 6.307, 16.73], [-0.564, 7.747, 16.965], [-3.722, 10.025, 16.978], [2.261, 3.489, 17.171], [-3.444, 7.006, 17.15], [0.238, 4.902, 17.215], [-5.978, 6.926, 18.287], [-2.691, 4.606, 18.343], [-1.124, 10.317, 18.393], [1.844, 8.126, 18.729], [-4.197, 12.426, 18.781], [0.096, 2.511, 18.824], [-2.806, 7.95, 19.824], [-5.763, 10.166, 19.971], [0.242, 5.877, 19.986], [-0.056, 8.77, 19.955], [-2.948, 10.832, 19.956], [2.96, 6.637, 20.195], [-2.242, 5.558, 21.398], [-5.232, 7.695, 21.399], [0.727, 3.429, 21.506], [-2.064, 2.704, 21.557], [-4.995, 4.825, 21.444], [-7.958, 6.908, 21.56], [-0.632, 7.878, 22.809], [-3.593, 9.989, 22.809], [2.34, 5.727, 22.889], [-0.428, 4.993, 22.912], [-3.392, 7.108, 22.848], [-6.357, 9.226, 22.913], [1.822, 8.176, 24.353], [-1.153, 10.302, 24.315], [-4.132, 12.425, 24.353], [-2.866, 4.685, 24.409], [-5.828, 6.801, 24.407], [0.122, 2.56, 24.447], [0.199, 5.863, 25.737], [-2.78, 7.984, 25.708], [-5.756, 10.113, 25.738], [-0.016, 8.748, 25.782], [-2.989, 10.867, 25.782], [2.964, 6.62, 25.806], [-2.24, 5.556, 27.255], [-5.223, 7.693, 27.259], [0.732, 3.436, 27.281], [-2.032, 2.672, 27.318], [-5.003, 4.812, 27.275], [-7.988, 6.936, 27.301], [-0.626, 7.839, 28.597], [-3.619, 9.99, 28.614], [2.334, 5.729, 28.634], [-0.411, 4.979, 28.752], [-3.38, 7.12, 28.713], [-6.371, 9.237, 28.73]]}, "structure_relaxed_in_r2scan": {"lattice_angstrom": [[4.468, 6.376, 0.0], [-8.936, 6.376, 0.0], [-3.147, -0.823, 47.915]], "species": ["Si", "Si", "Si", "Gd", "Gd", "Gd", "Si", "Si", "Si", "Gd", "Gd", "Gd", "Si", "Gd", "Gd", "Gd", "Te", "Te", "Zn", "Te", "Te", "Te", "Zn", "Zn", "Te", "Cd", "Te", "Cd", "Cd", "Te", "Zn", "Te", "Zn", "Te", "Zn", "Te", "Te", "Cd", "Te", "Cd", "Te", "Cd", "Zn", "Te", "Zn", "Te", "Zn", "Te", "Te", "Cd", "Te", "Cd", "Te", "Cd", "Zn", "Te", "Zn", "Te", "Zn", "Te", "Te", "Cd", "Te", "Cd", "Te", "Cd", "Zn", "Te", "Zn", "Te", "Zn", "Te", "Te", "Cd", "Te", "Cd", "Te", "Cd", "Te", "Zn", "Zn", "Zn", "Te", "Te", "Cd", "Cd", "Cd", "Te", "Te", "Te", "Te", "Gd", "Te", "Gd", "Te", "Gd", "Gd", "Gd", "Si", "Si", "Si", "Gd", "Gd", "Si", "Si", "Si", "Gd", "Gd", "Gd", "Gd", "Si", "Si", "Si", "Si", "Si", "Si", "Gd", "Gd", "Gd", "Gd", "Gd", "Gd", "Si", "Si", "Si", "Si", "Si", "Si", "Gd", "Gd", "Gd", "Gd", "Gd", "Gd", "Si", "Si", "Si", "Si", "Si", "Si", "Gd", "Gd", "Gd", "Gd", "Gd", "Gd", "Si", "Si", "Si"], "cartesian_positions_angstrom": [[-2.479, 4.694, -17.781], [-5.476, 6.898, -17.708], [0.497, 2.578, -17.653], [0.23, 5.44, -17.616], [-2.681, 7.591, -17.622], [-5.646, 9.741, -17.476], [-4.227, 5.382, -16.414], [-1.41, 3.156, -16.346], [-7.312, 7.416, -16.236], [-2.556, 10.959, -16.174], [3.25, 6.688, -16.158], [0.298, 8.831, -16.108], [0.491, 6.139, -14.95], [-4.88, 7.565, -14.632], [0.916, 3.234, -14.537], [-2.162, 5.158, -14.401], [-5.053, 10.668, -14.312], [-5.227, 4.233, -13.591], [0.208, 6.612, -12.643], [-1.959, 1.925, -12.579], [-2.565, 7.64, -12.428], [-6.852, 7.727, -12.16], [4.28, 6.341, -12.254], [-4.643, 6.137, -11.82], [0.063, 5.189, -10.22], [-2.327, 9.425, -10.19], [-4.514, 11.233, -10.058], [-2.044, 3.277, -10.091], [2.11, 3.256, -10.039], [-4.505, 4.688, -9.716], [-4.49, 6.42, -7.735], [-2.255, 7.834, -7.831], [-8.935, 6.357, -7.824], [-6.732, 7.863, -7.83], [0.032, 6.423, -7.833], [2.291, 7.887, -7.861], [-4.468, 4.912, -5.585], [-2.234, 9.564, -5.585], [-4.468, 11.288, -5.585], [2.234, 3.188, -5.585], [0.0, 4.912, -5.585], [-2.234, 3.188, -5.585], [-4.468, 6.376, -3.351], [-2.234, 7.841, -3.351], [-8.936, 6.376, -3.351], [-6.702, 7.841, -3.351], [0.0, 6.376, -3.351], [2.234, 7.841, -3.351], [-4.468, 4.912, -1.117], [-2.234, 9.564, -1.117], [-4.468, 11.288, -1.117], [2.234, 3.188, -1.117], [0.0, 4.912, -1.117], [-2.234, 3.188, -1.117], [-4.468, 6.376, 1.117], [-2.234, 7.841, 1.117], [-8.936, 6.376, 1.117], [-6.702, 7.841, 1.117], [0.0, 6.376, 1.117], [2.234, 7.841, 1.117], [-4.468, 4.912, 3.351], [-2.234, 9.564, 3.351], [-4.468, 11.288, 3.351], [2.234, 3.188, 3.351], [0.0, 4.912, 3.351], [-2.234, 3.188, 3.351], [-4.468, 6.376, 5.585], [-2.234, 7.841, 5.585], [-8.936, 6.376, 5.585], [-6.702, 7.841, 5.585], [0.0, 6.376, 5.585], [2.234, 7.841, 5.585], [-4.44, 4.95, 7.807], [-2.194, 9.589, 7.792], [-4.476, 11.27, 7.764], [2.207, 3.212, 7.765], [-0.022, 4.931, 7.856], [-2.248, 3.179, 7.827], [-6.752, 7.752, 9.912], [-4.384, 6.524, 9.951], [4.35, 6.338, 9.978], [-0.007, 6.389, 10.105], [-2.162, 7.952, 10.077], [2.179, 7.895, 10.108], [2.259, 3.545, 11.539], [-2.219, 9.993, 12.033], [-2.355, 3.284, 12.309], [-4.574, 11.476, 12.235], [-4.385, 5.241, 12.237], [0.008, 4.92, 12.456], [-2.149, 8.831, 14.586], [0.403, 3.11, 15.042], [-2.615, 2.539, 15.099], [-4.893, 5.004, 15.336], [-7.597, 6.478, 15.355], [2.78, 6.262, 16.689], [-0.556, 7.727, 16.929], [-3.714, 10.006, 16.941], [2.273, 3.44, 17.169], [-3.437, 7.021, 17.148], [0.212, 4.874, 17.212], [-6.01, 6.885, 18.261], [-2.69, 4.55, 18.302], [-1.143, 10.268, 18.406], [1.832, 8.066, 18.713], [-4.229, 12.376, 18.764], [0.1, 2.476, 18.821], [-2.801, 7.935, 19.844], [-5.772, 10.129, 19.963], [0.229, 5.849, 19.968], [-0.047, 8.752, 19.954], [-2.949, 10.819, 19.95], [2.955, 6.607, 20.204], [-2.235, 5.55, 21.422], [-5.228, 7.685, 21.422], [0.728, 3.414, 21.558], [-2.065, 2.686, 21.584], [-4.992, 4.812, 21.469], [-7.96, 6.888, 21.591], [-0.627, 7.866, 22.829], [-3.592, 9.981, 22.83], [2.334, 5.706, 22.934], [-0.434, 4.981, 22.956], [-3.4, 7.084, 22.875], [-6.356, 9.204, 22.96], [1.81, 8.154, 24.418], [-1.159, 10.283, 24.375], [-4.138, 12.403, 24.42], [-2.87, 4.674, 24.473], [-5.825, 6.783, 24.474], [0.115, 2.541, 24.503], [0.197, 5.849, 25.804], [-2.786, 7.974, 25.764], [-5.762, 10.103, 25.802], [-0.019, 8.736, 25.846], [-2.988, 10.857, 25.85], [2.96, 6.61, 25.884], [-2.244, 5.543, 27.34], [-5.223, 7.681, 27.346], [0.725, 3.425, 27.366], [-2.042, 2.664, 27.415], [-5.006, 4.793, 27.367], [-7.993, 6.921, 27.398], [-0.629, 7.829, 28.697], [-3.632, 9.976, 28.723], [2.331, 5.708, 28.754], [-0.426, 4.952, 28.849], [-3.389, 7.098, 28.797], [-6.388, 9.21, 28.818]]}}], "notes_on_the_results": {"notes": ["in cells 1, 2 and 3 the two interfaces together are rich in the semiconductor's anions, as the search could choose among a face's endings and add atoms; a real contact with fewer to draw on could have another barrier", "at electron barriers under 0.16 eV the Fermi level is inside r²SCAN's own conduction band, whose electrons may hold the barrier up", "in 1 of its 3 cells the two crystals have mixed, so the interface isn't abrupt: the barrier there is that of the mixed layer found, and not of the contact's own crystal and face, and the interface energy includes the heat of that reaction, as far as this thin cell and short search let it go", "the search could add or remove atoms at the chemical potentials given, as if from a reservoir, and the interface energy includes what that gained; had the two crystals been their only source, with pure elements left over or the alloy's proportions shifted, the same cells would give 0.89 J/m², or less if those elements reacted in turn"]}, "run_times": ["structure search with the learned potential PET-MAD, 3 runs (121 to 151 atoms): 864 to 1,116 s each on 16 vCPUs (AMD EPYC).", "r²SCAN relaxation in our DFT code, 3 runs (121 to 151 atoms): 1,188 to 2,236 s each on 16 vCPUs (AMD EPYC).", "r²SCAN single point in our DFT code, 2 runs (121 to 149 atoms): 1,048 to 1,683 s each on 16 vCPUs (Intel Xeon).", "r²SCAN single point in our DFT code (151 atoms): 547 s on 60 vCPUs (Intel Xeon)."]}